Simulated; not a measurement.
{"formula": "Tl3YBi2Te6", "space_group": "C2/m", "property": "Bader charges", "method": {"name": "r²SCAN+rVV10, with Bader's analysis of the density", "program": "our DFT code", "known_error": "In our tests on over 100 crystals, our DFT code's and VASP's mean charges of an element differed by 0.01 e in the median, and by about 0.3 e at most, in perchlorates, where our DFT code's match a calculation with all the electrons."}, "notes": ["A Bader charge is not an oxidation state: in a salt it's usually smaller, and in an alloy it also counts how the atoms share the space.", "Our own script averages the atoms' charges, and gives any maximum of the density on a bond between two like atoms of a non-metal or metalloid to those atoms.", "The values leave out spin–orbit coupling.", "The remaining notes are on the crystal's structure and ground state.", "The ground state's two gaps alone don't show whether spin–orbit coupling has inverted the bands.", "Without spin–orbit coupling, the gap in r²SCAN+rVV10 of a compound of Pb, Bi or Po can be far wider than the real one, as it is in PbTe and Bi₂Te₃.", "With spin–orbit coupling a gap in r²SCAN+rVV10 is usually too narrow, unless the bands are inverted, so it needn't be nearer the real one than the gap without."], "values": {"mean_charges_e": {"Tl": 0.47, "Y": 1.85, "Bi": 0.85, "Te": -0.82}, "mean_basin_volumes_Å3": {"Tl": 31.8, "Y": 16.9, "Bi": 26.7, "Te": 41.7}}, "structure": {"cell": {"a": 7.784, "b": 13.483, "c": 8.335, "beta": 108.13}, "sites": [["Tl", "2a", 0, 0, 0], ["Tl", "4g", 0, 0.333, 0], ["Y", "2d", 0, 0.5, 0.5], ["Bi", "4h", 0, 0.1664, 0.5], ["Te", "4i", 0.2446, 0, 0.7204], ["Te", "8j", 0.2383, 0.3355, 0.7216]], "relaxed_in": "r²SCAN+rVV10", "starting_structure": "a calculated one from the Alexandria database"}, "ground_state": {"method": "r²SCAN+rVV10", "program": "our DFT code", "energy_above_hull_meV_per_atom": 6, "magnetic_order": "none"}, "run_times": {"this_property": ["Our DFT code, r²SCAN+rVV10 single point with Bader charges (12 atoms, 100 k-points): 28 s on 16 vCPUs (Intel Xeon)."]}}